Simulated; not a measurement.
{"formula": "RbAgC2", "space_group": "P4/mmm", "property": "relaxed structure and formation energy", "method": {"name": "r²SCAN", "program": "dft", "known_error": "On alloys and other crystals with few anions or none in our tests, it missed measured formation enthalpies by 0.05 eV per atom and volumes by 1.5% on average. Its competing phases and elements may have used any of our builds. Put on one zero, their energies agreed within 0.13 meV per atom in nine of ten, but about one magnetic run in fifty ended in another state."}, "notes": ["A learned potential took the relaxation's first steps, and DFT finished it. No distortion of lower symmetry was looked for, except any that an order of spins or orbitals brings, so the crystal may be unstable against one.", "The hull is built from a list of measured and predicted phases of these elements, in the same method. Most of those were relaxed by a learned potential and then loosely by DFT, which in a few left the potential's cell as it was.", "In our tests the cohesive energies of 22 transition metals missed by 0.4 eV per atom on average, and a compound carries its elements' errors in proportion.", "The formation energy is relative to bcc Rb, fcc Ag and graphite.", "Our list of phases has no other structure of this formula, so none was compared.", "In an intermetallic compound, boride, carbide or silicide of a transition metal, the gap in r²SCAN can be too wide as well as too narrow."], "structure": {"cell": {"a": 4.497, "c": 5.293}, "sites": [["Rb", "1a", 0, 0, 0], ["Ag", "1d", 0.5, 0.5, 0.5], ["C", "2h", 0.5, 0.5, 0.1171]], "relaxed_in": "r²SCAN", "before_relaxation": {"source": "a calculated one from the Materials Cloud three-dimensional crystals database, as copied in the data set Massive Atomic Diversity", "space_group": "P4/mmm", "cell": {"a": 4.455, "c": 5.263}, "sites": [["Rb", "1a", 0, 0, 0], ["Ag", "1d", 0.5, 0.5, 0.5], ["C", "2h", 0.5, 0.5, 0.1185]]}}, "values": {"formation_energy_eV_per_atom": 0.326, "energy_above_hull_meV_per_atom": 359, "cohesive_energy_eV_per_atom": 4.39, "band_gap_eV": 2.81, "gap_is_direct": false, "least_direct_gap_eV": 2.95, "density_g_per_cm3": 3.37, "volume_Å3_per_atom": 26.76, "magnetic_order": "none", "dimensions_of_bonding": 3, "is_polar": false, "nearest_neighbours_Å": {"C–C": 1.24, "Ag–C": 2.03, "Rb–C": 3.24}, "neighbours": {"Rb": "8 C at 3.24 Å", "Ag": "2 C at 2.03 Å (180° apart)", "C": "1 C at 1.24 Å, 1 Ag at 2.03 Å (C–C–Ag 180°) and 4 Rb at 3.24 Å"}, "lowest_mixture_of_other_formulas": [{"formula": "RbC8", "space_group": "Fddd", "share_of_atoms": 0.562, "formation_energy_eV_per_atom": -0.06, "structure_is_from": "the Materials Project"}, {"formula": "Ag", "share_of_atoms": 0.25}, {"formula": "Rb", "share_of_atoms": 0.188}], "energy_above_that_mixture_meV_per_atom": 359}, "notes_on_the_results": {"notes": ["No moments survive from a start with parallel spins.", "The band gap is indirect, from Z to A. The least direct gap lies at A."]}, "run_times": {"relaxation_and_ground_state": ["r²SCAN single point, 2 runs (4 atoms): 6 s (360 k-points) and 7 s (5×5×5 k-mesh, spin-polarised) on 4 vCPUs (AMD EPYC).", "r²SCAN relaxation (4 atoms, 5×5×5 k-mesh, 5 steps): 7 s on 4 vCPUs (AMD EPYC).", "r²SCAN single point with band energies, 2 runs (4 atoms, 5×5×5 k-mesh): 5 s (bands at 31 k-points) and 8 s (bands at 80 k-points) on 4 vCPUs (AMD EPYC).", "Together these used 2.2 vCPU-minutes."]}}